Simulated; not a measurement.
{"material": "amorphous SiO₂/largely crystalline HfO₂ with an oxide layer of 50% Ba and 50% Rb", "family": "dipole layers between amorphous silica and largely crystalline hafnia", "design": {"dopant": "Ba", "codopant": "Rb", "share": 50}, "added_cations_1e14_per_cm2": {"Ba": 3.63, "Rb": 3.63}, "method": "Learned potentials made this structure. NEP89 quenched the two films, and PET-MAD relaxed them, and then, with every mass set to 25 u, melted the middle of the stack at 5000 K, held it at 3200 K for 4.5 ps, cooled it to 1400 K in 9 ps and then to 100 K, and relaxed it. r²SCAN at 500 eV (PAW, Γ point, dipole correction) then relaxed it for up to 12 steps, towards 0.12 eV/Å. Atoms tagged 0 stayed where the potentials put them, and those tagged 2 moved as one body. The undoped stacks' and crystalline oxides' values were calculated beforehand in the DFT code, with the same PAW files. A threshold shift is the vacuum step of a blank, which is the same stack with a layer of HfO₂, less this stack's.", "check_against_measurements": "This method missed its check: for six elements, differences between mean shifts were 0.32 V off, where 0.25 was allowed and predicting no change gives 0.44. That supports a large change's direction, and not its size. The other quantities are unchecked. No measured shift was compared for Ba. No measured shift was compared for Rb.", "limits": "There is no silicon channel, gate metal or fixed charge, and the layer was put at the interface by hand. The potentials have no explicit long-range electrostatics. PET-MAD's energies favour large dipoles more than r²SCAN's do, so it probably exaggerates differences between layers. The slab's free faces can set its gap. The melt's height is fixed by an assumed volume for each oxide, which the added thickness mostly repeats.", "note": "This is one small glass. Its step scatters from glass to glass by 0.6 to 1.2 V, depending on the layer, so only the mean of many is a prediction. A state's shares are as the DFT code divides it among the atoms, and another division would give other shares.", "zero_of_the_shifts": "The blank only adds HfO₂ to HfO₂, which should shift nothing, yet its vacuum step lies 0.26 ± 0.05 V from that of the stack with no layer, for an unknown cause. So the zero of these shifts is unsure by about that much, and those from the blank were mostly more negative than the measured ones.", "threshold_shift_of_all_cells_V": {"mean": -1.64, "standard_error": 0.106, "cells": 126, "mean_from_the_stack_with_no_layer": -1.378}, "r2SCAN": {"vacuum_step_hafnia_less_silica_eV": -0.636, "slab_gap_eV": 3.926, "highest_filled_state_shares": {"O": 0.94, "Si": 0.04, "Hf": 0.0, "Ba": 0.01, "Rb": 0.01}, "lowest_empty_state_shares": {"O": 0.44, "Si": 0.0, "Hf": 0.56, "Ba": 0.0, "Rb": 0.0}, "threshold_shift_V": -0.957, "largest_force_left_eV_per_angstrom": 0.143, "dopants": {"Ba": {"effective_coordination_number": 5.52, "oxygen_bond_angstrom": 2.681, "share_of_its_oxygens_on_Si": 0.61, "share_of_its_oxygens_on_Hf": 0.39}, "Rb": {"effective_coordination_number": 6.32, "oxygen_bond_angstrom": 2.976, "share_of_its_oxygens_on_Si": 0.59, "share_of_its_oxygens_on_Hf": 0.44}}, "Si_O_Si_bridges": 44, "oxygens_on_one_Si": 8, "O_O_bonds": 0}, "structure_from_the_learned_potentials": {"cell_angstrom": [10.5, 10.5, 30.0], "elements": "O O O Si O O Si O O Si Si Si O O Si Si O Si O Si O Si Si Si O O Si O Si O O O Si Si O O Si O O Si O O Si O O O O O O O O O O Si O Si Si O O Si O O O O O O O O Si O O O O O O O Hf Hf Hf Hf Hf Hf O Hf O Hf O O O O Hf O Hf O O O Hf O O Hf O O O O O O Hf Hf O O O O Hf Hf O O O O O O O O O O Hf O O O O O Hf Hf Hf Hf O Hf O Hf O O O O O Hf Ba Rb O O O Ba O Rb O Rb Ba Rb O Ba", "tags": "10010000100000111011110111110010001010000100001011110011000110000111010121122221211111121222112222112211111121212121211121222121221122221212122111111111111111", "positions_angstrom": [[1.404, 0.163, 13.289], [1.394, 6.51, 7.739], [8.62, 4.161, 5.482], [10.135, 7.598, 11.267], [8.257, 10.079, 9.022], [5.277, 7.773, 5.954], [3.845, 8.242, 6.522], [9.301, 0.424, 6.92], [5.08, 8.33, 10.402], [4.896, 7.31, 9.232], [1.675, 0.043, 9.108], [8.517, 4.153, 8.61], [9.757, 8.275, 7.653], [2.667, 0.768, 8.07], [8.85, 10.045, 10.601], [6.455, 1.212, 11.233], [5.895, 2.118, 12.452], [6.628, 7.547, 6.808], [4.296, 5.972, 9.898], [1.788, 9.784, 12.026], [4.093, 2.428, 10.381], [6.072, 6.971, 13.108], [4.367, 3.67, 6.525], [4.868, 9.152, 11.754], [10.286, 0.008, 11.047], [9.703, 6.256, 12.071], [8.366, 5.267, 11.729], [0.937, 8.312, 11.958], [2.022, 5.938, 6.357], [6.277, 7.185, 8.374], [8.784, 8.47, 11.055], [3.202, 4.806, 6.39], [3.911, 0.792, 7.06], [8.727, 9.536, 7.571], [6.533, 2.156, 9.877], [3.847, 7.892, 8.126], [2.738, 3.415, 14.558], [3.892, 2.138, 6.102], [4.679, 3.568, 8.114], [0.535, 7.675, 8.46], [0.061, 2.708, 6.651], [8.573, 4.041, 12.706], [7.195, 4.681, 6.152], [7.486, 8.92, 6.74], [1.434, 8.998, 8.704], [0.747, 5.16, 5.64], [6.382, 6.568, 14.609], [3.81, 9.864, 6.279], [0.108, 6.997, 9.832], [7.88, 0.54, 11.481], [5.953, 8.635, 12.873], [3.416, 2.622, 13.174], [7.202, 4.192, 7.69], [10.064, 4.243, 6.302], [7.091, 6.253, 12.024], [3.971, 5.598, 11.49], [5.148, 2.332, 9.042], [7.341, 6.294, 6.091], [0.371, 0.977, 8.906], [4.503, 2.854, 11.986], [2.245, 0.051, 10.61], [2.702, 7.331, 5.767], [9.688, 4.899, 7.753], [8.979, 2.593, 8.726], [5.714, 4.137, 5.674], [2.44, 5.276, 11.669], [4.968, 4.364, 11.799], [8.407, 4.822, 10.093], [9.943, 1.676, 7.775], [3.36, 9.187, 12.372], [5.21, 1.019, 8.056], [5.299, 0.099, 11.185], [10.084, 0.874, 24.518], [9.547, 2.915, 16.787], [10.115, 4.839, 20.85], [1.334, 3.267, 22.502], [3.087, 4.684, 22.983], [1.334, 2.022, 24.09], [8.34, 7.266, 24.093], [4.804, 3.629, 20.341], [6.586, 4.685, 22.983], [8.218, 1.97, 20.595], [4.386, 0.966, 17.971], [8.506, 9.146, 20.037], [3.134, 4.563, 20.965], [3.056, 2.507, 17.902], [8.271, 3.401, 19.27], [8.346, 8.516, 22.511], [10.344, 6.904, 15.798], [1.336, 5.795, 22.703], [10.087, 9.93, 22.996], [1.338, 8.516, 22.51], [1.413, 5.356, 20.297], [4.487, 3.856, 18.388], [10.09, 8.563, 24.472], [3.086, 8.564, 24.466], [8.336, 2.019, 24.088], [3.084, 3.317, 24.458], [1.22, 1.764, 18.337], [5.426, 7.826, 20.584], [10.085, 3.315, 24.463], [4.835, 0.546, 22.699], [10.147, 9.932, 20.898], [10.207, 2.038, 20.315], [4.778, 8.979, 19.038], [6.433, 4.778, 20.766], [2.712, 8.344, 19.082], [0.177, 7.182, 17.673], [4.837, 5.799, 22.695], [2.928, 2.41, 15.875], [6.583, 3.316, 24.454], [1.386, 9.799, 18.779], [3.084, 9.933, 22.992], [10.272, 3.308, 18.488], [3.09, 6.122, 24.511], [3.814, 6.869, 20.037], [8.338, 0.542, 22.704], [9.749, 5.47, 18.273], [6.987, 5.407, 17.7], [3.079, 9.971, 20.8], [3.085, 0.876, 24.514], [9.27, 8.382, 18.393], [1.333, 0.544, 22.705], [4.833, 3.272, 22.5], [6.585, 9.933, 22.992], [7.294, 7.314, 20.045], [6.587, 6.122, 24.51], [2.278, 7.584, 17.313], [8.341, 3.267, 22.502], [8.338, 5.795, 22.699], [1.278, 0.677, 20.152], [4.74, 0.433, 19.866], [4.834, 2.022, 24.084], [4.839, 7.268, 24.09], [10.086, 6.12, 24.516], [10.087, 4.682, 22.988], [6.422, 9.711, 20.886], [1.337, 7.267, 24.094], [3.284, 1.945, 20.076], [6.588, 8.564, 24.463], [1.123, 7.176, 19.662], [4.837, 8.521, 22.507], [6.583, 0.876, 24.512], [7.919, 5.452, 19.324], [4.729, 6.077, 16.685], [6.774, 2.335, 17.208], [8.113, 0.444, 19.335], [6.056, 1.959, 20.345], [4.515, 6.68, 12.581], [8.661, 5.081, 15.383], [1.638, 4.272, 18.626], [4.012, 0.106, 14.766], [1.197, 3.687, 14.2], [1.802, 4.139, 9.365], [0.006, 2.242, 12.424], [0.284, 0.314, 16.182], [3.519, 4.775, 14.916], [1.663, 6.37, 13.898]]}, "structure_after_r2SCAN": {"cell_angstrom": [10.5, 10.5, 30.0], "elements": "O O O Si O O Si O O Si Si Si O O Si Si O Si O Si O Si Si Si O O Si O Si O O O Si Si O O Si O O Si O O Si O O O O O O O O O O Si O Si Si O O Si O O O O O O O O Si O O O O O O O Hf Hf Hf Hf Hf Hf O Hf O Hf O O O O Hf O Hf O O O Hf O O Hf O O O O O O Hf Hf O O O O Hf Hf O O O O O O O O O O Hf O O O O O Hf Hf Hf Hf O Hf O Hf O O O O O Hf Ba Rb O O O Ba O Rb O Rb Ba Rb O Ba", "tags": "10010000100000111011110111110010001010000100001011110011000110000111010121122221211111121222112222112211111121212121211121222121221122221212122111111111111111", "positions_angstrom": [[1.29, -0.039, 13.353], [1.394, 6.51, 7.739], [8.62, 4.161, 5.482], [10.068, 7.543, 11.227], [8.257, 10.079, 9.022], [5.277, 7.773, 5.954], [3.845, 8.242, 6.522], [9.301, 0.424, 6.92], [5.068, 8.344, 10.388], [4.896, 7.31, 9.232], [1.675, 0.043, 9.108], [8.517, 4.153, 8.61], [9.757, 8.275, 7.653], [2.667, 0.768, 8.07], [8.814, 10.048, 10.612], [6.394, 1.189, 11.24], [5.823, 2.113, 12.443], [6.628, 7.547, 6.808], [4.349, 5.948, 9.86], [1.689, 9.738, 12.001], [4.059, 2.387, 10.3], [6.007, 6.981, 13.03], [4.367, 3.67, 6.525], [4.785, 9.161, 11.726], [10.215, 0.061, 11.115], [9.615, 6.213, 12.036], [8.282, 5.248, 11.655], [0.865, 8.266, 11.887], [2.022, 5.938, 6.357], [6.277, 7.185, 8.374], [8.754, 8.465, 11.031], [3.202, 4.806, 6.39], [3.911, 0.792, 7.06], [8.727, 9.536, 7.571], [6.521, 2.144, 9.897], [3.847, 7.892, 8.126], [2.625, 3.26, 14.24], [3.892, 2.138, 6.102], [4.679, 3.568, 8.114], [0.535, 7.675, 8.46], [0.061, 2.708, 6.651], [8.411, 3.982, 12.588], [7.195, 4.681, 6.152], [7.486, 8.92, 6.74], [1.434, 8.998, 8.704], [0.747, 5.16, 5.64], [6.331, 6.571, 14.522], [3.81, 9.864, 6.279], [0.053, 6.964, 9.796], [7.784, 0.465, 11.517], [5.87, 8.644, 12.849], [3.207, 2.492, 12.861], [7.202, 4.192, 7.69], [10.064, 4.243, 6.302], [7.026, 6.262, 11.953], [3.941, 5.581, 11.415], [5.148, 2.332, 9.042], [7.341, 6.294, 6.091], [0.371, 0.977, 8.906], [4.428, 2.806, 11.882], [2.183, 0.039, 10.624], [2.702, 7.331, 5.767], [9.688, 4.899, 7.753], [8.979, 2.593, 8.726], [5.714, 4.137, 5.674], [2.395, 5.349, 11.53], [4.89, 4.322, 11.757], [8.345, 4.86, 10.043], [9.943, 1.676, 7.775], [3.272, 9.124, 12.306], [5.21, 1.019, 8.056], [5.203, 0.114, 11.176], [9.959, 0.355, 23.889], [9.432, 2.269, 15.961], [9.857, 4.346, 20.229], [1.21, 2.748, 21.873], [2.962, 4.165, 22.354], [1.21, 1.503, 23.461], [8.216, 6.747, 23.464], [4.724, 3.122, 19.744], [6.462, 4.166, 22.354], [8.11, 1.492, 19.925], [4.288, 0.48, 17.386], [8.339, 8.63, 19.527], [3.01, 4.054, 20.334], [2.915, 2.031, 17.39], [8.2, 2.851, 18.522], [8.221, 7.997, 21.881], [10.196, 6.865, 15.378], [1.211, 5.276, 22.074], [9.962, 9.412, 22.367], [1.213, 7.997, 21.881], [1.225, 4.665, 19.679], [4.4, 3.35, 17.817], [9.966, 8.044, 23.843], [2.961, 8.046, 23.837], [8.211, 1.5, 23.459], [2.959, 2.798, 23.829], [1.091, 1.097, 17.638], [5.351, 7.289, 19.991], [9.96, 2.796, 23.834], [4.71, 0.027, 22.07], [10.018, 9.418, 20.29], [10.11, 1.518, 19.615], [4.677, 8.47, 18.442], [6.4, 4.194, 20.166], [2.649, 7.786, 18.575], [0.131, 6.751, 17.228], [4.713, 5.28, 22.066], [2.803, 2.123, 15.416], [6.459, 2.797, 23.825], [1.152, 9.093, 18.178], [2.959, 9.414, 22.363], [10.141, 2.668, 17.675], [2.966, 5.603, 23.882], [3.881, 6.257, 19.282], [8.213, 0.024, 22.075], [9.775, 4.913, 17.615], [7.001, 4.947, 17.232], [2.929, 9.421, 20.143], [2.961, 0.357, 23.885], [9.101, 7.751, 17.965], [1.209, 0.025, 22.076], [4.708, 2.754, 21.87], [6.461, 9.415, 22.362], [7.195, 6.752, 19.548], [6.463, 5.604, 23.881], [2.236, 7.072, 16.774], [8.217, 2.748, 21.873], [8.214, 5.277, 22.07], [1.115, 0.081, 19.47], [4.638, -0.077, 19.247], [4.71, 1.503, 23.455], [4.714, 6.75, 23.46], [9.962, 5.602, 23.886], [9.963, 4.163, 22.358], [6.305, 9.197, 20.266], [1.213, 6.748, 23.465], [3.168, 1.41, 19.495], [6.464, 8.046, 23.834], [1.14, 6.528, 19.164], [4.712, 8.002, 21.878], [6.459, 0.357, 23.883], [7.968, 4.928, 18.84], [4.694, 5.718, 16.436], [6.573, 1.96, 16.418], [8.024, -0.086, 18.733], [5.958, 1.444, 19.712], [4.464, 6.652, 12.532], [8.454, 5.055, 15.014], [1.515, 3.597, 18.012], [3.645, -0.5, 14.88], [1.099, 3.684, 13.981], [1.595, 3.955, 9.502], [-0.449, 1.922, 13.075], [-0.325, -0.607, 15.791], [3.513, 4.541, 14.609], [1.7, 6.314, 13.784]]}, "run_times": ["melt and quench of 2 cells with the learned potential PET-MAD, 64 runs (158 atoms): 2,030 to 7,822 s each on 4 vCPUs (AMD EPYC, Intel Xeon).", "r²SCAN relaxation, 126 runs (158 atoms): 132 to 1,208 s each on 16 vCPUs (AMD EPYC, Intel Xeon).", "HSE06 single point, 4 runs (158 atoms): 403 to 913 s each on 16 vCPUs (AMD EPYC, Intel Xeon)."]}